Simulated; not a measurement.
{"step": "Ir(acac)2* + O* → Ir(CH3C(O)CC(CH3)O)(acac)* + OH*", "abbreviations": {"acac": "acetylacetonate, C5H7O2"}, "face": "Ir(111)", "about": "Part of a network of reactions for the thermal atomic layer deposition of Ir on itself. The slab was cut from the crystal at rev-vdW-DF2's lattice (a = 3.859 Å), and is 11.1 Å thick, with its lowest 67% of atoms held. In rev-vdW-DF2's tests of this slab with Cl, CO and an adatom, a finer k-mesh than the energies' moved an energy of adsorption by up to 0.02 eV (1.0%), a wider cell (where the site was the same) by 0.05 eV (2.3%), and more held layers by 0.06 eV (2.9%), where the percentages are of those energies' mean size.", "method": "Plane-wave PAW DFT in our DFT code. rev-vdW-DF2 made the structures and vibrations, from starts that learned potentials proposed, and r²SCAN+rVV10, optB88-vdW and RPBE are single points on those structures. optB88-vdW is close kin to rev-vdW-DF2, so their agreement shows little, and RPBE has no dispersion, so it binds large fragments too weakly. A star marks what is adsorbed. Each fragment is alone in its cell on a clean face, where a film that grows is crowded and rough. Energies are electronic, with no zero-point energy unless they say so. The slab is Ir150, with its lowest 100 atoms held, in a cell of 1.61 nm² by 30 Å, with a dipole correction. Its k-mesh is 2×2 shifted for structures and 3×3 shifted for energies, which are extrapolated from a Gaussian smearing of 0.2 eV. Each energy had a search for lower electronic states. rev-vdW-DF2's also tested for a magnet, and the other methods have spin only where it found one. Wavenumbers are with the slab held still, so by the reduced mass the stretch of a bond to one of its atoms is too low, by up to about half where that atom is much the lighter. Reactants and products are each at their lowest found, and apart, from runs that aren't among those timed here. Atoms count as bonded within 1.22 times the sum of their covalent radii plus 0.1 Å, and hollows of different stacking aren't told apart.", "search": "The learned potential PET-MAD began 18 scans and 40 guesses with the bonds half made, and refined the lowest, which it also tried at 24 other places. Another learned potential climbed from 32 copies of the lowest tops. DFT tried 4 of the lowest paths, and a lower one may exist. Moves between sites and conformers are taken to be faster than the step. One calculator jumped between all these structures, which is the likely cause of any warning on its trajectory's energy.", "known_errors": ["Against 15 barriers of small molecules on Ru, Rh, Ir and NiAl, derived from measurements (three are those of functionals that match molecular beams, one of them RPBE), the mean absolute error was 0.41 eV (46% of the mean size) in rev-vdW-DF2, 0.50 (55%) in r²SCAN+rVV10, 0.35 (39%) in optB88-vdW and 0.16 (18%) in RPBE. On average rev-vdW-DF2 put the 7 from the gas 0.56 eV (77%) too low, the 5 splittings on the surface 0.29 eV (31%) too low and the 3 recombinations 0.28 eV (22%) too high. In rev-vdW-DF2, 29 differences between them of over 0.2 eV (0.87 on average) were 58% off, and 86% had the right sign. So rev-vdW-DF2 missed our pass mark (0.2 eV and 25%, with differences under 50% off and 85% right in sign). RPBE met it. Trends between faces are barely tested. No measured case had a halogen, a precursor or a large ligand, or was on Mo or a silicide.", "In all 26 whole reactions that were checked against tabulated enthalpies (of metal halides, carbonyls and RuO₄), all four methods put the way from the gaseous precursor to the film too far uphill, by a mean 1.6 to 1.9 eV a molecule (47% to 57% of the mean size). Their spread doesn't show this error, and how it's shared among the steps is unknown.", "A random 162 steps were searched again on PET-MAD alone, about three times as hard and from another seed. In rev-vdW-DF2 its top was over 0.1 eV lower (about 14% of a typical barrier) in 24, and that much higher in 11. Only 10 of the lower ones were converged saddles that lead to the products, and those were at most 0.5 eV lower.", "As a test of the program alone, VASP made r²SCAN+rVV10 single points on the same structures for 1099 steps of smaller fragments without spin. Its barriers differed from our DFT code's by a mean 0.004 eV (0.6% of their mean size), and by at most 0.03."], "outcome": "The top is a saddle that was converged on DFT's forces, with a negative curvature along its mode. DFT relaxations from its two sides gave the structures before and after it. Those could stop at 0.05 eV/Å, so either may be a shelf and no true minimum.", "top_above_the_reactants_eV": {"rev-vdW-DF2": 1.44, "r²SCAN+rVV10": 1.5, "optB88-vdW": 1.64, "RPBE": 1.84, "range": "0.40 eV, 25% of their mean size (0.20 eV without RPBE)"}, "reaction_energy_eV": {"rev-vdW-DF2": -0.54, "r²SCAN+rVV10": -0.54, "optB88-vdW": -0.29, "RPBE": -0.36, "range": "0.25 eV, 58% of their mean size (0.25 eV without RPBE)", "signs": "agree"}, "rates": {"about": "By transition-state theory, at kT/h over the highest in free energy of the top and the two sides, with no tunnelling, diffusion or count of equivalent paths. Where two fragments meet, a constant is per site, and is to be multiplied by both coverages. The adsorbate's atoms vibrate harmonically on a rigid slab, with imaginary modes and those under 50 cm⁻¹ raised to that, which understates the entropy of what is loosely bound.", "°C": [200, 300, 400], "forward": {"rev-vdW-DF2_zero_point_change_to_the_top_eV": -0.15, "rev-vdW-DF2_prefactor_over_the_top_at_300_°C_per_s": "5.5e+11", "log10_rate_constant_per_s": {"rev-vdW-DF2": [-2.0, 0.4, 2.1], "r²SCAN+rVV10": [-2.6, -0.1, 1.7], "optB88-vdW": [-4.1, -1.3, 0.7], "RPBE": [-6.3, -3.1, -0.9], "range": [4.3, 3.5, 3.0], "range_without_RPBE": [2.1, 1.7, 1.4]}}, "backward": {"rev-vdW-DF2_zero_point_change_to_the_top_eV": -0.08, "rev-vdW-DF2_prefactor_over_the_top_at_300_°C_per_s": "2.5e+12", "log10_rate_constant_per_s": {"rev-vdW-DF2": [-7.9, -4.4, -1.9], "r²SCAN+rVV10": [-8.4, -4.8, -2.3], "optB88-vdW": [-7.2, -3.8, -1.4], "RPBE": [-10.3, -6.3, -3.5], "range": [3.1, 2.5, 2.1], "range_without_RPBE": [1.2, 1.0, 0.9]}}}, "in_rev-vdW-DF2": {"apart": {"Ir(acac)2*": "Ir to 1 Ir; C to 1 Ir (×2)", "O*": "O to 3 Ir", "Ir(CH3C(O)CC(CH3)O)(acac)*": "Ir to 3 Ir; C to 1 Ir (×3); O to 1 Ir (×2); C to 2 Ir", "OH*": "O to 2 Ir"}, "along_the_path": {"before": {"eV_against_the_top_on_the_structures_mesh": -1.38, "parting_C8–H9_Å": 1.1, "forming_H9–O30_Å": 2.2, "bonded": "Ir to 1 Ir; C to 1 Ir (×4); O to 1 Ir (×2); O to 3 Ir"}, "top": {"eV_against_the_top_on_the_structures_mesh": 0.0, "parting_C8–H9_Å": 1.62, "forming_H9–O30_Å": 1.07, "bonded": "Ir to 1 Ir; C to 1 Ir (×4); O to 1 Ir (×2); O to 2 Ir"}, "after": {"eV_against_the_top_on_the_structures_mesh": -0.01, "parting_C8–H9_Å": 1.85, "forming_H9–O30_Å": 1.01, "bonded": "Ir to 1 Ir; C to 1 Ir (×4); O to 1 Ir (×2); O to 2 Ir"}}, "at_the_top": {"bonds_to_the_slab_Å": {"Ir1–Ir(s)": [2.61], "C6–Ir(s)": [2.18], "O7–Ir(s)": [2.27], "C8–Ir(s)": [2.04], "C20–Ir(s)": [2.17], "O21–Ir(s)": [2.12], "C22–Ir(s)": [2.2], "O30–Ir(s)": [2.1, 2.19]}, "own_bonds_Å": {"C2–C6": 1.52, "Ir1–O7": 1.97, "C6–O7": 1.37, "C6–C8": 1.5, "C8–C10": 1.44, "C10–C11": 1.5, "Ir1–O15": 2.0, "C10–O15": 1.29, "C16–C20": 1.52, "Ir1–O21": 2.04, "C20–O21": 1.44, "C20–C22": 1.51, "C22–C24": 1.46, "C24–C25": 1.5, "Ir1–O29": 1.99, "C24–O29": 1.27}, "bader_charge_e": -0.98, "bader_charges_e": {"Ir1": 1.04, "C2": 0.03, "C6": 0.46, "O7": -0.95, "C8": -0.27, "C10": 0.73, "C11": 0.02, "O15": -1.04, "C16": 0.03, "C20": 0.36, "O21": -0.94, "C22": -0.13, "C24": 0.77, "C25": 0.01, "O29": -1.06, "O30": -0.93}, "work_function_eV": {"clean": 5.75, "with_it": 4.6}, "d_band_centre_of_the_bonded_atoms_when_clean_eV": -2.13, "largest_move_of_a_slab_atom_Å": 0.22, "wavenumbers_cm-1": "194i 65 79 86 99 115 119 134 143 157 179 182 192 201 206 228 236 251 255 262 271 284 294 319 333 367 394 408 420 435 466 480 503 519 569 574 604 631 672 696 775 831 843 888 932 958 969 970 983 993 998 1000 1014 1018 1061 1100 1138 1146 1162 1186 1296 1321 1341 1341 1344 1347 1351 1394 1406 1412 1413 1417 1417 1420 1421 1479 1801 2794 2902 2908 2922 2930 2981 2995 2996 2999 3030 3031 3045 3061", "structure_Å": "Ir1 0.00 0.00 2.59; C2 -3.65 1.78 3.04; H3 -4.29 0.90 2.93; H4 -4.22 2.68 2.80; H5 -3.31 1.85 4.09; C6 -2.40 1.62 2.20; O7 -1.92 0.34 2.33; C8 -1.44 2.76 2.08; H9 -2.51 3.98 2.07; C10 -0.27 2.86 2.91; C11 0.25 4.17 3.40; H12 -0.19 5.01 2.83; H13 1.34 4.21 3.34; H14 -0.05 4.28 4.46; O15 0.38 1.82 3.32; C16 -0.01 -3.93 3.20; H17 0.65 -4.81 3.21; H18 0.08 -3.40 4.17; H19 -1.05 -4.26 3.07; C20 0.39 -2.99 2.07; O21 -0.53 -1.88 2.03; C22 1.82 -2.53 2.06; H23 2.47 -3.43 2.13; C24 2.43 -1.48 2.87; C25 3.82 -1.68 3.40; H26 4.42 -2.31 2.74; H27 3.75 -2.18 4.38; H28 4.32 -0.71 3.54; O29 1.85 -0.40 3.20; O30 -3.31 4.54 1.65; Ir(s) 0.40 0.68 0.11; Ir(s) -2.49 0.79 0.18; Ir(s) -0.99 3.10 0.12; Ir(s) 0.30 -3.95 0.13; Ir(s) -1.05 -1.65 0.00; Ir(s) 1.82 -1.65 0.05; Ir(s) -3.80 3.19 0.00; Ir(s) -2.36 5.48 0.03"}}, "notes": ["Whatever has over nine atoms other than H is in a wider cell than the rest. Each energy is taken against its own cell's clean slab."], "run_times": ["a search for a fragment's poses with the learned potential PET-MAD (179 atoms): 831 s on 16 vCPUs (AMD EPYC).", "a search for a step's saddles with the learned potential PET-MAD (180 atoms): 2,013 s on 16 vCPUs (AMD EPYC).", "rev-vdW-DF2 search for a saddle and its ends in our DFT code, with the learned potential PET-MAD choosing the steps, 2 runs (180 atoms): 1,248 to 2,664 s each on 16 vCPUs (AMD EPYC).", "rev-vdW-DF2 relaxation of a slab in our DFT code (150 atoms): 177 s on 16 vCPUs (AMD EPYC).", "a run of our DFT code that needed more memory, 2 runs (150 to 180 atoms): 248 to 260 s each on 16 vCPUs (AMD EPYC).", "rev-vdW-DF2 single point on a slab in our DFT code, with a search for lower electronic states, 2 runs (150 to 180 atoms): 730 to 962 s each on 32 vCPUs (AMD EPYC).", "r²SCAN+rVV10 single point on a slab in our DFT code, with a search for lower electronic states, 2 runs (150 to 180 atoms): 475 to 676 s each on 16 vCPUs (AMD EPYC).", "optB88-vdW single point on a slab in our DFT code, with a search for lower electronic states, 2 runs (150 to 180 atoms): 189 to 197 s each on 16 vCPUs (AMD EPYC).", "RPBE single point on a slab in our DFT code, with a search for lower electronic states, 2 runs (150 to 180 atoms): 123 to 195 s each on 16 vCPUs (AMD EPYC).", "rev-vdW-DF2 single point on a slab in our DFT code, with a search for lower electronic states (150 atoms): 111 s on 16 vCPUs (AMD EPYC).", "searches for saddles and their ends with a learned potential, and not DFT (180 atoms): 18 s on one shared H100.", "rev-vdW-DF2 force constants of an adsorbate by finite differences in our DFT code, 5 runs (180 atoms): 1,629 to 1,990 s each on 16 vCPUs (AMD EPYC)."]}